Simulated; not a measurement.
{"material": "amorphous SiO₂/largely crystalline HfO₂ with an oxide layer of 50% La and 50% Lu", "family": "dipole layers between amorphous silica and largely crystalline hafnia", "design": {"dopant": "La", "codopant": "Lu", "share": 50}, "added_cations_1e14_per_cm2": {"La": 3.63, "Lu": 3.63}, "method": "Learned potentials made this structure. NEP89 quenched the two films, and PET-MAD relaxed them, and then, with every mass set to 25 u, melted the middle of the stack at 5000 K, held it at 3200 K for 4.5 ps, cooled it to 1400 K in 9 ps and then to 100 K, and relaxed it. r²SCAN at 500 eV (PAW, Γ point, dipole correction) then relaxed it for up to 12 steps, towards 0.12 eV/Å. Atoms tagged 0 stayed where the potentials put them, and those tagged 2 moved as one body. The undoped stacks' and crystalline oxides' values were calculated beforehand in the DFT code, with the same PAW files. A threshold shift is the vacuum step of a blank, which is the same stack with a layer of HfO₂, less this stack's.", "check_against_measurements": "This method missed its check: for six elements, differences between mean shifts were 0.32 V off, where 0.25 was allowed and predicting no change gives 0.44. That supports a large change's direction, and not its size. The other quantities are unchecked. No measured shift was compared for Lu.", "limits": "There is no silicon channel, gate metal or fixed charge, and the layer was put at the interface by hand. The potentials have no explicit long-range electrostatics. PET-MAD's energies favour large dipoles more than r²SCAN's do, so it probably exaggerates differences between layers. The slab's free faces can set its gap. The melt's height is fixed by an assumed volume for each oxide, which the added thickness mostly repeats.", "note": "This is one small glass. Its step scatters from glass to glass by 0.6 to 1.2 V, depending on the layer, so only the mean of many is a prediction. A state's shares are as the DFT code divides it among the atoms, and another division would give other shares.", "zero_of_the_shifts": "The blank only adds HfO₂ to HfO₂, which should shift nothing, yet its vacuum step lies 0.26 ± 0.05 V from that of the stack with no layer, for an unknown cause. So the zero of these shifts is unsure by about that much, and those from the blank were mostly more negative than the measured ones.", "threshold_shift_of_all_cells_V": {"mean": -0.413, "standard_error": 0.068, "cells": 128, "mean_from_the_stack_with_no_layer": -0.148}, "r2SCAN": {"vacuum_step_hafnia_less_silica_eV": -0.167, "slab_gap_eV": 4.1, "highest_filled_state_shares": {"Si": 0.0, "O": 0.95, "Hf": 0.05, "La": 0.01, "Lu": 0.0}, "lowest_empty_state_shares": {"Si": 0.01, "O": 0.33, "Hf": 0.16, "La": 0.49, "Lu": 0.01}, "threshold_shift_V": -0.23, "largest_force_left_eV_per_angstrom": 0.167, "dopants": {"La": {"effective_coordination_number": 5.36, "oxygen_bond_angstrom": 2.412, "share_of_its_oxygens_on_Si": 0.36, "share_of_its_oxygens_on_Hf": 0.68}, "Lu": {"effective_coordination_number": 5.17, "oxygen_bond_angstrom": 2.202, "share_of_its_oxygens_on_Si": 0.56, "share_of_its_oxygens_on_Hf": 0.44}}, "Si_O_Si_bridges": 39, "oxygens_on_one_Si": 18, "O_O_bonds": 0}, "structure_from_the_learned_potentials": {"cell_angstrom": [10.5, 10.5, 30.0], "elements": "Si O O Si Si Si Si O O Si Si O Si O O O O O O Si O O Si O O O O Si O Si O Si O O O O O O Si O O O Si O Si O Si Si O Si O Si Si O O Si O O O O O O O Si O Si O O O O O O O O O O Hf O O O O O O Hf Hf O Hf Hf Hf Hf O Hf O O Hf Hf Hf O O O O O O Hf Hf O O O O O O O Hf O O Hf O O O O O Hf O Hf O O O O O O O Hf O Hf O Hf Hf O O O Hf O Hf Hf O La La O Lu O O O O La O O O O Lu O Lu Lu La O", "tags": "11100111110010101000110110011010100010101011100001110010100110110111010111121121121111111211121121112122112111212211122121112212122112112111221111111111111111111111", "positions_angstrom": [[8.045, 9.674, 16.262], [10.034, 5.614, 11.625], [4.358, 0.604, 12.002], [3.596, 3.694, 6.46], [5.059, 10.08, 8.28], [8.665, 4.676, 11.591], [7.746, 3.931, 14.235], [6.204, 7.889, 11.853], [4.69, 5.925, 13.33], [4.135, 1.558, 13.314], [6.963, 6.134, 8.048], [6.933, 4.547, 8.338], [0.532, 9.699, 10.846], [4.485, 0.013, 5.07], [3.871, 3.26, 13.213], [4.47, 0.942, 7.584], [0.991, 2.798, 11.391], [0.477, 1.61, 7.727], [4.698, 9.013, 7.132], [1.615, 8.083, 6.919], [8.011, 2.747, 15.29], [10.2, 6.088, 9.172], [4.222, 6.594, 6.413], [8.486, 3.672, 10.364], [4.858, 5.18, 10.045], [10.227, 4.294, 7.069], [6.672, 10.283, 8.447], [3.575, 9.92, 11.143], [0.988, 1.903, 15.388], [5.058, 1.201, 6.067], [8.846, 3.877, 13.004], [3.952, 9.093, 5.669], [10.174, 10.359, 9.617], [4.401, 7.62, 5.132], [2.312, 8.982, 5.71], [0.42, 6.954, 6.847], [1.297, 1.853, 18.107], [8.428, 6.353, 7.345], [4.6, 3.685, 9.526], [5.656, 6.439, 7.156], [3.452, 8.448, 11.835], [4.059, 3.789, 8.008], [1.985, 3.625, 10.455], [3.436, 2.908, 10.34], [7.349, 3.294, 9.258], [4.502, 2.638, 5.616], [7.608, 0.792, 7.548], [0.862, 3.185, 7.544], [8.03, 2.126, 8.419], [7.248, 7.166, 10.908], [9.003, 1.39, 17.79], [10.132, 6.896, 10.552], [9.959, 5.845, 7.586], [2.048, 3.235, 6.444], [8.773, 7.739, 10.862], [10.395, 0.1, 7.981], [6.816, 7.063, 9.359], [1.39, 3.783, 8.971], [3.802, 5.15, 5.812], [4.364, 9.77, 9.705], [2.015, 10.348, 10.855], [8.996, 0.065, 7.119], [0.766, 8.031, 10.69], [2.045, 0.63, 15.165], [0.916, 9.347, 7.72], [4.87, 4.386, 13.904], [5.932, 2.772, 9.818], [7.417, 5.678, 11.599], [6.688, 1.162, 6.232], [2.25, 5.089, 11.241], [2.917, 7.122, 7.328], [7.762, 5.383, 15.041], [4.738, 0.167, 18.325], [1.115, 3.848, 20.451], [0.143, 6.868, 17.583], [6.679, 0.24, 24.93], [6.382, 5.543, 16.831], [4.883, 4.377, 15.549], [8.609, 6.017, 23.29], [4.444, 8.834, 14.549], [1.216, 9.756, 14.857], [9.873, 3.976, 22.549], [2.341, 5.404, 17.976], [10.464, 0.575, 18.977], [9.735, 2.393, 16.278], [6.218, 3.868, 20.589], [2.187, 7.801, 18.437], [4.966, 6.916, 20.359], [0.183, 2.365, 21.686], [5.206, 5.817, 23.8], [9.318, 5.456, 19.924], [5.591, 2.291, 21.85], [2.705, 7.933, 16.557], [3.519, 9.408, 23.758], [5.655, 10.182, 20.099], [10.268, 5.919, 21.889], [7.545, 7.595, 22.584], [6.409, 1.485, 20.0], [10.333, 7.361, 14.603], [3.895, 2.651, 17.869], [6.591, 4.818, 24.774], [9.488, 1.825, 20.214], [0.311, 7.518, 23.054], [5.439, 9.859, 23.74], [0.644, 5.028, 18.95], [9.036, 7.542, 21.191], [7.353, 2.683, 22.84], [6.068, 6.232, 21.998], [10.011, 3.958, 17.678], [3.563, 7.686, 21.507], [1.931, 2.48, 22.675], [0.81, 6.976, 19.918], [2.683, 0.552, 22.502], [6.004, 7.888, 23.91], [5.74, 7.238, 16.145], [9.283, 7.524, 19.036], [3.812, 2.59, 20.514], [6.324, 0.272, 22.123], [4.565, 4.104, 22.777], [8.667, 8.916, 17.563], [3.452, 6.548, 24.302], [2.863, 4.109, 21.755], [3.857, 0.033, 20.856], [9.892, 9.278, 14.156], [8.487, 9.274, 23.201], [9.831, 0.808, 22.645], [9.204, 0.163, 15.538], [8.843, 2.404, 24.879], [4.127, 8.098, 18.859], [1.779, 5.643, 22.267], [4.399, 1.294, 23.326], [4.842, 3.924, 19.189], [2.629, 1.119, 13.741], [8.121, 0.933, 23.761], [1.748, 9.758, 18.606], [10.114, 9.267, 22.016], [8.245, 4.06, 23.975], [9.839, 9.403, 19.958], [1.416, 0.928, 20.635], [6.501, 8.386, 20.605], [2.402, 7.676, 23.058], [1.397, 9.607, 22.806], [9.617, 6.045, 15.991], [2.951, 1.056, 18.997], [3.738, 5.239, 20.29], [1.028, 4.012, 13.208], [2.532, 7.614, 14.313], [10.255, 9.812, 12.294], [6.079, 7.753, 14.026], [5.591, 5.799, 18.643], [6.372, 3.508, 17.646], [6.591, 10.296, 16.533], [5.194, 1.469, 14.501], [2.492, 3.872, 16.339], [8.175, 6.215, 17.506], [10.314, 4.331, 15.3], [6.35, 3.865, 13.455], [7.959, 8.676, 14.884], [5.499, 1.69, 16.569], [2.312, 5.329, 14.604], [3.944, 6.416, 11.338], [4.572, 9.04, 16.708], [8.079, 3.328, 19.305], [3.191, 0.512, 16.29]]}, "structure_after_r2SCAN": {"cell_angstrom": [10.5, 10.5, 30.0], "elements": "Si O O Si Si Si Si O O Si Si O Si O O O O O O Si O O Si O O O O Si O Si O Si O O O O O O Si O O O Si O Si O Si Si O Si O Si Si O O Si O O O O O O O Si O Si O O O O O O O O O O Hf O O O O O O Hf Hf O Hf Hf Hf Hf O Hf O O Hf Hf Hf O O O O O O Hf Hf O O O O O O O Hf O O Hf O O O O O Hf O Hf O O O O O O O Hf O Hf O Hf Hf O O O Hf O Hf Hf O La La O Lu O O O O La O O O O Lu O Lu Lu La O", "tags": "11100111110010101000110110011010100010101011100001110010100110110111010111121121121111111211121121112122112111212211122121112212122112112111221111111111111111111111", "positions_angstrom": [[7.708, 9.691, 16.319], [9.95, 5.626, 11.611], [4.266, 0.533, 12.033], [3.596, 3.694, 6.46], [5.059, 10.08, 8.28], [8.558, 4.731, 11.6], [7.614, 3.949, 14.244], [6.356, 8.057, 11.971], [4.729, 5.802, 13.198], [3.938, 1.49, 13.319], [6.963, 6.134, 8.048], [6.933, 4.547, 8.338], [0.476, 9.683, 10.844], [4.485, 0.013, 5.07], [3.734, 3.188, 13.147], [4.47, 0.942, 7.584], [0.889, 2.666, 11.36], [0.477, 1.61, 7.727], [4.698, 9.013, 7.132], [1.615, 8.083, 6.919], [8.043, 2.876, 15.318], [10.226, 6.063, 9.164], [4.222, 6.594, 6.413], [8.394, 3.686, 10.405], [4.762, 5.101, 10.098], [10.227, 4.294, 7.069], [6.672, 10.283, 8.447], [3.539, 9.865, 11.123], [0.857, 2.114, 15.332], [5.058, 1.201, 6.067], [8.738, 3.969, 13.032], [3.952, 9.093, 5.669], [10.15, 10.347, 9.6], [4.401, 7.62, 5.132], [2.312, 8.982, 5.71], [0.42, 6.954, 6.847], [0.511, 1.343, 17.88], [8.428, 6.353, 7.345], [4.537, 3.619, 9.536], [5.656, 6.439, 7.156], [3.439, 8.376, 11.78], [4.059, 3.789, 8.008], [1.908, 3.492, 10.455], [3.371, 2.798, 10.308], [7.312, 3.283, 9.256], [4.502, 2.638, 5.616], [7.608, 0.792, 7.548], [0.862, 3.185, 7.544], [8.03, 2.126, 8.419], [7.212, 7.241, 10.92], [8.351, 1.256, 17.686], [10.096, 6.885, 10.529], [9.959, 5.845, 7.586], [2.048, 3.235, 6.444], [8.75, 7.749, 10.748], [10.395, 0.1, 7.981], [6.74, 7.052, 9.377], [1.39, 3.783, 8.971], [3.802, 5.15, 5.812], [4.345, 9.77, 9.692], [1.975, 10.292, 10.855], [8.996, 0.065, 7.119], [0.742, 8.007, 10.718], [1.746, 0.726, 15.103], [0.916, 9.347, 7.72], [4.778, 4.283, 13.816], [5.892, 2.736, 9.787], [7.328, 5.743, 11.613], [6.688, 1.162, 6.232], [2.098, 4.934, 11.249], [2.917, 7.122, 7.328], [7.453, 5.428, 14.982], [4.079, -0.05, 18.326], [0.564, 3.413, 20.388], [-0.298, 6.897, 17.526], [6.043, -0.148, 24.916], [6.011, 5.384, 16.89], [4.641, 4.396, 15.446], [7.973, 5.629, 23.275], [4.204, 8.686, 14.559], [0.792, 9.922, 14.839], [9.237, 3.588, 22.534], [1.842, 5.378, 18.06], [9.679, 0.1, 18.809], [9.575, 2.227, 16.468], [5.644, 3.495, 20.558], [1.674, 7.564, 18.346], [4.343, 6.58, 20.365], [-0.441, 1.949, 21.625], [4.57, 5.429, 23.785], [8.854, 5.119, 19.926], [4.968, 1.903, 21.806], [2.31, 7.675, 16.462], [2.883, 9.02, 23.743], [4.975, 9.803, 20.091], [9.616, 5.528, 21.934], [6.909, 7.207, 22.569], [5.79, 1.098, 19.977], [10.09, 7.503, 14.464], [3.136, 2.522, 17.809], [5.955, 4.43, 24.759], [8.855, 1.374, 20.149], [-0.325, 7.13, 23.039], [4.803, 9.471, 23.725], [0.192, 4.747, 19.031], [8.41, 7.154, 21.19], [6.717, 2.295, 22.826], [5.426, 5.843, 21.978], [9.59, 3.723, 17.762], [2.894, 7.325, 21.463], [1.295, 2.092, 22.66], [0.268, 6.712, 19.884], [2.047, 0.164, 22.488], [5.368, 7.499, 23.895], [5.4, 7.073, 16.218], [8.851, 7.238, 19.09], [3.224, 2.256, 20.466], [5.688, -0.116, 22.108], [3.929, 3.716, 22.762], [8.489, 9.092, 17.653], [2.816, 6.16, 24.287], [2.245, 3.714, 21.749], [3.223, -0.311, 20.861], [9.536, 9.363, 14.091], [7.851, 8.886, 23.186], [9.195, 0.42, 22.63], [8.778, 0.181, 15.465], [8.208, 2.016, 24.865], [3.645, 7.893, 18.874], [1.144, 5.255, 22.253], [3.763, 0.906, 23.312], [4.258, 3.612, 19.164], [2.394, 1.069, 13.655], [7.485, 0.545, 23.746], [1.158, 9.473, 18.547], [9.482, 8.881, 22.057], [7.609, 3.672, 23.96], [9.294, 9.051, 20.052], [0.833, 0.628, 20.561], [5.859, 8.034, 20.677], [1.766, 7.288, 23.043], [0.762, 9.219, 22.791], [9.24, 6.28, 15.86], [2.243, 0.788, 18.929], [3.147, 4.882, 20.303], [0.834, 3.903, 13.184], [2.167, 7.837, 14.107], [10.15, 9.816, 12.252], [5.873, 7.599, 14.061], [5.004, 5.521, 18.608], [5.792, 3.254, 17.642], [6.174, 10.104, 16.607], [4.898, 1.401, 14.583], [2.254, 4.383, 16.146], [7.765, 6.171, 17.553], [10.293, 4.733, 15.44], [6.244, 3.674, 13.458], [7.722, 8.516, 15.078], [4.865, 1.427, 16.676], [2.161, 5.537, 14.157], [3.717, 6.263, 11.352], [4.171, 8.789, 16.729], [7.523, 2.977, 19.278], [2.856, 0.349, 16.197]]}, "run_times": ["melt and quench of 2 cells with the learned potential PET-MAD, 64 runs (164 atoms): 2,017 to 5,329 s each on 4 vCPUs (AMD EPYC, Intel Xeon).", "r²SCAN relaxation, 128 runs (164 atoms): 129 to 757 s each on 16 vCPUs (AMD EPYC, Intel Xeon).", "HSE06 single point, 4 runs (164 atoms): 446 to 732 s each on 16 vCPUs (AMD EPYC, Intel Xeon)."]}